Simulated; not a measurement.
{"formula": "ScTaP2", "space_group": "R3m", "property": "relaxed structure and formation energy", "method": {"name": "r²SCAN", "program": "dft", "known_error": "On compounds other than oxides and halides in our tests, it missed measured formation enthalpies by 0.06 eV per atom and volumes by 1.6% on average. Its competing phases and elements may have used any of our builds. Put on one zero, their energies agreed within 0.13 meV per atom in nine of ten, but about one magnetic run in fifty ended in another state."}, "notes": ["A learned potential took the relaxation's first steps, and DFT finished it. No distortion of lower symmetry was looked for, except any that an order of spins or orbitals brings, so the crystal may be unstable against one.", "The hull is built from a list of measured and predicted phases of these elements, in the same method. Most of those were relaxed by a learned potential and then loosely by DFT, which in a few left the potential's cell as it was.", "In our tests the cohesive energies of 22 transition metals missed by 0.4 eV per atom on average, and a compound carries its elements' errors in proportion.", "The states at the Fermi level are averaged over about 0.1 eV.", "A label such as P1 counts that element's sites, in the structure's order.", "Our list of phases has no other structure of this formula, so none was compared."], "values": {"formation_energy_eV_per_atom": -1.276, "energy_above_hull_meV_per_atom": 84, "cohesive_energy_eV_per_atom": 5.97, "band_gap_eV": 0.0, "states_at_fermi_level_per_eV_per_atom": 0.03, "unenhanced_sommerfeld_coefficient_mJ_per_K2_per_mol_of_atoms": 0.07, "density_g_per_cm3": 6.98, "volume_Å3_per_atom": 17.12, "magnetic_order": "none", "formation_energy_with_spin_orbit_eV_per_atom": -1.271, "band_gap_with_spin_orbit_eV": 0.0, "states_at_fermi_level_with_spin_orbit_per_eV_per_atom": null, "dimensions_of_bonding": 3, "is_polar": true, "nearest_neighbours_Å": {"Ta–P": 2.51, "Sc–P": 2.57}, "neighbours": {"Sc": "6 P (3 at 2.57 and 3 at 2.69 Å), 4 Ta (1 at 3.28 and 3 at 3.62 Å) and 6 Sc at 3.55 Å [ScP₆ octahedron, angles 83 to 95°]", "Ta": "6 P (3 at 2.51 and 3 at 2.57 Å), 4 Sc (1 at 3.28 and 3 at 3.62 Å) and 6 Ta at 3.55 Å [TaP₆ trigonal prism]", "P1": "3 Ta at 2.57 Å and 3 Sc at 2.69 Å", "P2": "3 Ta at 2.51 Å and 3 Sc at 2.57 Å"}, "lowest_mixture_of_other_formulas": [{"formula": "ScP", "space_group": "Fm-3m", "share_of_atoms": 0.5, "formation_energy_eV_per_atom": -1.693, "structure_is_from": "the Materials Project"}, {"formula": "TaP", "space_group": "I4_1md", "share_of_atoms": 0.5, "formation_energy_eV_per_atom": -1.028, "structure_is_from": "the Materials Project"}], "energy_above_that_mixture_meV_per_atom": 84}, "structure": {"cell": {"a": 3.553, "c": 18.799}, "sites": [["Sc", "3a", 0, 0, 0], ["Ta", "3a", 0, 0, 0.1744], ["P", "3a", 0, 0, 0.4257], ["P", "3a", 0, 0, 0.5846]], "relaxed_in": "r²SCAN", "before_relaxation": {"source": "a calculated one from the Alexandria database", "space_group": "R3m", "cell": {"a": 3.558, "c": 18.848}, "sites": [["Sc", "3a", 0, 0, 0], ["Ta", "3a", 0, 0, 0.1746], ["P", "3a", 0, 0, 0.4255], ["P", "3a", 0, 0, 0.585]]}}, "notes_on_the_results": {"notes": ["The values with spin–orbit coupling rest on a further run, with no atom moved. All the others leave it out. The states vary steeply with energy near the Fermi level, so their average can be far from the density at that level itself.", "Through its 6 P, Sc shares a face with 1 Ta, edges with 6 Sc and 3 Ta, and corners with 9 Ta. Through its 6 P, Ta shares a face with 1 Sc, edges with 3 Sc and 6 Ta, and corners with 9 Sc.", "The formation energy is relative to hcp Sc (ferromagnetic in r²SCAN, unlike the real metal; the moments lower that metal by about 40 meV per Sc atom), bcc Ta and black P (measured enthalpies usually start from red P or else from white P, which lies higher).", "No lower state came from starting with parallel spins.", "It has no gap, as the valence and conduction bands overlap, by at least 0.21 eV.", "With spin–orbit coupling it has no gap, as the valence and conduction bands overlap by at least 0.06 eV. Without it there is none, as they overlap by at least 0.21 eV. The two overlaps come from different k-points, so a change in them needn't all be the coupling's."]}, "run_times": {"relaxation_and_ground_state": ["The learned potential PET-MAD, first guess at the structure, which DFT may not use (4 atoms): 9 s on 4 vCPUs (Intel Xeon).", "r²SCAN single point, 4 runs (4 atoms): from 6 s (500 k-points, light settings) to 10 s (500 k-points, spin-polarised, light settings) on 4 vCPUs (AMD EPYC), summing to 31 s.", "r²SCAN relaxation (4 atoms, 578 k-points, 6 steps): 9 s on 4 vCPUs (AMD EPYC).", "r²SCAN relaxation (4 atoms, 4,000 k-points, 3 steps): 9 s on 16 vCPUs (Intel Xeon).", "r²SCAN single point with band energies, 2 runs (4 atoms, 784 k-points): 9 s (bands at 17 k-points) and 14 s (bands at 319 k-points) on 4 vCPUs (AMD EPYC).", "r²SCAN single point with band energies (4 atoms, 784 k-points, bands at 1,259 k-points): 13 s on 16 vCPUs (Intel Xeon).", "r²SCAN single point with density of states (4 atoms, 2,048 k-points): 18 s on 4 vCPUs (AMD EPYC).", "r²SCAN+SOC single point with density of states (4 atoms, 2,048 k-points): 17 s on 16 vCPUs (AMD EPYC).", "r²SCAN+SOC single point with band energies (4 atoms, 2,048 k-points, bands at 10 k-points): 15 s on 16 vCPUs (Intel Xeon).", "Together these used 20 vCPU-minutes."]}}